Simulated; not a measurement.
{"formula": "In2S3", "space_group": "Cm", "property": "spin–orbit splittings at the band edges", "method": {"name": "r²SCAN with spin–orbit coupling", "program": "dft", "known_error": "In our tests on 11 semiconductors with no atom heavier than tellurium, r²SCAN's split-off energies were typically 5% under the measured ones (in Carrier and Wei, arXiv:cond-mat/0403409), while its gaps are usually too narrow, and its spin splittings have had only one test against measurement (Sakano et al., arXiv:1205.3005)."}, "notes": ["The bands, and so the gap, were made self-consistent with spin–orbit coupling, with no atom moved.", "Coordinates of k are in the reciprocal axes of the conventional cell.", "The remaining notes are on the crystal's structure and ground state.", "The gap in r²SCAN+rVV10 is typically 20 to 30% too narrow, by our tests."], "structure": {"cell": {"a": 6.677, "b": 3.782, "c": 9.303, "beta": 104.37}, "sites": [["In", "2a", 0, 0, 0], ["In", "2a", 0.182, 0, 0.5982], ["S", "2a", 0.3723, 0, 0.1347], ["S", "2a", 0.5312, 0, 0.799], ["S", "2a", 0.8062, 0, 0.4641]], "relaxed_in": "r²SCAN+rVV10", "starting_structure": "a calculated one from the Alexandria database"}, "values": {"r²SCAN_gap_without_the_coupling_eV": 1.39, "r²SCAN_gap_with_the_coupling_eV": 1.39, "valence_top_at": "near k = (0.01, 0.15, 0)", "conduction_bottom_at": "zone-boundary point k = (0.5, 0.5, 0)", "valence_spin_splitting_meV": 6, "conduction_spin_splitting_meV": 0, "conduction_spin_splitting_coefficient_α_eV_Å": "under 0.05"}, "measured": ["Measured on In2S3 (β, I41/amd): band gap 2.1 eV (indirect).", "Measured on In2S3 (I41/amd): band gap 2.1 eV.", "Measured on In2S3 (beta, tetragonal, I41/amd): band gap 2.0 eV (single crystal, optical absorption)."], "ground_state": {"method": "r²SCAN+rVV10", "program": "dft", "energy_above_hull_meV_per_atom": 27, "magnetic_order": "none"}, "notes_on_the_results": {"notes": ["Without the coupling, neither edge is a threefold level that lies clear of the other bands, so no split-off energy is given.", "Spins at the valence edge: the band's two branches lie 6.1 meV apart. The edge is a valley away from the k-points at which time reversal makes them meet, so it has no linear coefficient. Of such points the band comes nearest to the edge at Γ, 67 meV lower, near which its branches part by 2αk, with α of 0.07 eV Å along [0 1 0], under 0.05 along [1 0 2], and next to nothing at right angles to both.", "Spins at the conduction edge: the band's two branches lie within 1 meV of each other. Near the zone-boundary point k = (0.5, 0.5, 0) they have no splitting that is linear in k, or one with a coefficient under 0.05 eV Å. The fit gives about 0.045, which is too small to be resolved here.", "The remaining notes are on the crystal's structure and ground state.", "The crystal lies 27 meV per atom above another structure of this formula, a measured one (COD 4000813) in space group I4_1/amd."]}, "run_times": {"this_property": ["r²SCAN single point, 2 runs (5 atoms): 5 s (100 k-points) and 17 s (400 k-points) on 4 vCPUs (AMD EPYC).", "r²SCAN single point with band energies, 4 runs (5 atoms, 100 k-points): from 5 s (bands at 5 k-points) to 10 s (bands at 126 k-points) on 4 vCPUs (AMD EPYC), summing to 29 s.", "r²SCAN+SOC single point with band energies (5 atoms, 100 k-points, with a search for the band edges over many further k-points): 13 s on 16 vCPUs (AMD EPYC).", "Together these used 6.9 vCPU-minutes."]}}